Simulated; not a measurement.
{"formula": "V5Zn2", "space_group": "I4/mmm", "property": "magnetic ordering temperature, exchange couplings and magnons", "method": {"name": "r²SCAN linear response, with a classical Monte Carlo", "program": "The DFT code and UppASD 6.0.2"}, "notes": ["The spins are turned slightly, with all the electrons free to relax, and the energy is mapped on E = −Σ J e·e over pairs of unit vectors, so a positive J favours parallel spins.", "The Curie–Weiss temperature is much rougher than an ordering temperature, and can have the wrong sign where couplings compete.", "A coupling's neighbours are the number of such pairs that an atom of its first site has, on average.", "An element's sites are numbered as they come in the structure.", "The remaining notes are on the crystal's structure and ground state.", "r²SCAN can give a metal moments that are too large, or that the real one lacks, and can choose the wrong order.", "r²SCAN's large moments on V made several metals' volumes over 5% too large in our tests."], "caution": "Some of these results are doubtful; see the notes after them.", "structure": {"cell": {"a": 3.04, "c": 21.13}, "sites": [["V", "2a", 0, 0, 0], ["V", "4e", 0, 0, 0.1356], ["V", "4e", 0, 0, 0.4292], ["Zn", "4e", 0, 0, 0.2856]], "relaxed_in": "r²SCAN", "starting_structure": "a calculated one from the Alexandria database"}, "values": {"neel_temperature_K": 659, "mean_field_temperature_K": 1040, "curie_weiss_temperature_K": -427, "model_keeps_the_order": true, "magnon_bandwidth_meV": 676, "fastest_magnon_speed_km_per_s": 120, "mean_spins_with_what_they_induce_μB": {"V1": 1.04, "V2": 1.3}, "chief_couplings": [{"pair": "V1–V2", "distance_Å": 2.87, "neighbours": 2, "spins": "opposed", "J_meV": -51.1}, {"pair": "V1–V2", "distance_Å": 4.18, "neighbours": 8, "spins": "parallel", "J_meV": 7.8}, {"pair": "V1–V2", "distance_Å": 5.17, "neighbours": 8, "spins": "opposed", "J_meV": -4.0}, {"pair": "V1–V1", "distance_Å": 3.04, "neighbours": 4, "spins": "opposed", "J_meV": 0.48}, {"pair": "V2–V2", "distance_Å": 3.04, "neighbours": 4, "spins": "opposed", "J_meV": -34.4}, {"pair": "V2–V2", "distance_Å": 4.3, "neighbours": 4, "spins": "parallel", "J_meV": 21.1}, {"pair": "V2–V2", "distance_Å": 5.29, "neighbours": 2, "spins": "parallel", "J_meV": 7.6}, {"pair": "V2–V2", "distance_Å": 5.29, "neighbours": 2, "spins": "opposed", "J_meV": 5.5}, {"pair": "V2–V2", "distance_Å": 5.73, "neighbours": 1, "spins": "parallel", "J_meV": -23.6}]}, "ground_state": {"method": "r²SCAN", "program": "dft", "energy_above_hull_meV_per_atom": null, "magnetic_order": "antiferromagnetic"}, "notes_on_the_results": {"notes": ["In this calculation it is a metal. The spins of V1 are given the atoms' own moments, by Hirshfeld's partitioning, since the DFT code's figure for the moment that turns with each is much smaller, or of the other sign. The magnons depend on that choice, and are rough.", "All of one atom's couplings add up to: V1 +201, V2 +309 meV. In such a sum each counts as positive where it favours this order. The model fades them out between 12 and 24 Å, and each sum is of the faded ones, though the chief couplings are given whole. Pairs that the crystal's symmetry relates have different couplings in this order, which no Heisenberg model on a rigid lattice would give. The couplings are therefore averaged for all but the magnons, and then add up to: V1 +200, V2 +295 meV. In the model, parallel spins lie 186 meV per spin above this order, with the structure held.", "This order isn't quite stable in the model, but cooling it in UppASD finds nothing that is lower by a thousandth of its energy.", "In one direction its order has next to no stiffness, since its layers or chains are hardly coupled or since couplings cancel, and a lone layer or chain of such spins never quite orders. So the Monte Carlo's figure is only an estimate: the temperature at which the order spreads across the finite sample that was simulated, or across one of its layers. Whether and where the real crystal orders would depend on its anisotropy and on quantum fluctuations, which are left out.", "The magnons are from linear spin-wave theory without anisotropy. The higher magnons would be broadened by the electrons' spin flips.", "The response is on a k-mesh of 480 points, with a smearing of 0.1 eV.", "A metal's distant couplings converge slowly. In our test on 142 metals of up to 16 atoms, by the force theorem, a k-mesh 1.5 times as fine, with the couplings faded out by 36 Å, changed the mean-field temperature by a median 1%. It changed those stiffnesses and magnon speeds that we would give as values by a median 3%, and one in ten by over 14%, and it reversed the order's stability against small turns in 9 of the metals.", "The remaining notes are on the crystal's structure and ground state.", "The energy above the hull isn't given, since it didn't pass our checks.", "In its magnetic order, a distortion strains the crystal by up to 0.2%, which is averaged out in the structure that is given."]}, "run_times": {"this_property": ["r²SCAN single point (14 atoms, 80 k-points, spin-polarised, light settings): 12 s on 4 vCPUs (Intel Xeon).", "r²SCAN single point with exchange couplings (14 atoms, 480 k-points, spin-polarised): 38 min on 16 vCPUs (Intel Xeon).", "UppASD, classical Heisenberg Monte Carlo temperature scan with the model's ground state and spin waves (6 spins and 5,358 couplings per cell, supercells of some thousands of spins): 13 min on 4 vCPUs (Intel Xeon).", "Together these used 11 vCPU-hours."]}}